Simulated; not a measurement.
{"formula": "Sc3O2F5", "space_group": "Pnma", "property": "electric field gradients and quadrupole couplings", "method": {"name": "r²SCAN", "program": "dft", "known_error": "In our tests on 74 crystals, 83 quadrupole couplings of various elements lay typically 10% from the measured ones, and within 25% four times in five, though small ones can be far off."}, "notes": ["The gradients are for atoms at rest. Vzz is the tensor's principal value of largest size. A coupling is the size of eQVzz/h, for the isotope's tabulated quadrupole moment Q (Stone, IAEA, INDC(NDS)-0833, 2021). A site's number counts its element's sites in the structure's order.", "The remaining notes are on the crystal's structure and ground state.", "The gap of a halide in r²SCAN is typically 25 to 35% too narrow, by our tests."], "caution": "Some of these results are doubtful; see the notes after them.", "structure": {"cell": {"a": 5.263, "b": 16.363, "c": 4.972}, "sites": [["Sc", "4c", 0.2359, 0.25, 0.0466], ["Sc", "8d", 0.1672, 0.097, 0.4578], ["O", "8d", 0.0408, 0.6691, 0.7991], ["F", "4c", 0.0983, 0.25, 0.6537], ["F", "8d", 0.1215, 0.5159, 0.7155], ["F", "8d", 0.1642, 0.6225, 0.3189]], "relaxed_in": "r²SCAN", "starting_structure": "a guess, made by putting other elements into another crystal's structure, and relaxing or resizing it with learned potentials"}, "values": {"sites": {"Sc1": {"Vzz_1e21_V_per_m2": -2.47, "asymmetry": 0.14, "Vzz_axis": "at 63° to its shortest bond (to F)", "isotope": "45Sc", "quadrupole_coupling_size_MHz": 13.1, "highest_NQR_line_MHz": 2.81}, "Sc2": {"Vzz_1e21_V_per_m2": 3.19, "asymmetry": 0.06, "Vzz_axis": "at 65° to its shortest bond (to F)", "isotope": "45Sc", "quadrupole_coupling_size_MHz": 17.0, "highest_NQR_line_MHz": 3.63}, "O": {"Vzz_1e21_V_per_m2": -0.84, "asymmetry": 0.99, "isotope": "17O", "quadrupole_coupling_size_MHz": 0.519, "highest_NQR_line_MHz": 0.138}, "F1": {"Vzz_1e21_V_per_m2": 4.93, "asymmetry": 0.08}, "F2": {"Vzz_1e21_V_per_m2": -4.31, "asymmetry": 0.87}, "F3": {"Vzz_1e21_V_per_m2": -5.75, "asymmetry": 0.88}}}, "ground_state": {"method": "r²SCAN", "program": "dft", "energy_above_hull_meV_per_atom": 3, "magnetic_order": "none"}, "notes_on_the_results": {"notes": ["Where the asymmetry is near 1, Vzz's sign and axis say little."]}, "run_times": {"this_property": ["r²SCAN single point with electric field gradients (40 atoms, 100 k-points): 11 s on 16 vCPUs (AMD EPYC)."]}}